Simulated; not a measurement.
{"material": "amorphous Zr₀.₉Ta₀.₁O₂.₀₅ on AlGaAs₂", "family": "amorphous insulators on silicon, germanium and other cubic channels", "design": {"channel": "AlGaAs2", "host": "Zr", "guest": "Ta", "share": 0.1, "nitrogen": 0}, "what": "band alignment of amorphous Zr₀.₉Ta₀.₁O₂.₀₅ and AlGaAs₂(001), as the mean of 10 stacks", "method": "A stack is periodic, with two abrupt interfaces on AlGaAs₂(001), and has no native oxide, interlayer, hydrogen or fixed charge. Both of the channel's faces end in Al and Ga. The insulator has just enough extra anions to take the electrons of the faces' cut bonds. The channel is an unstrained, ordered cell of eight atoms, and not a random alloy. The insulator was melted and quenched between the faces by the learned potential PET-MAD, with every mass set to 25 u, under restraints that keep the channel whole, its back bonds free of anions, the anions apart and the film unpolarised. Then r²SCAN relaxed it for up to about eight steps at one k-point, with the channel's inner planes held, and lined up the two sides by the potentials at their atoms. The insulator's edges are medians over 6 cells of the glass alone, which PET-MAD quenched and r²SCAN relaxed. They are from PBE0 with 1/ε∞ of exact exchange, in one snapshot of PET-MAD's zero-point and 300 K vibrations. The channel's edges are HSE06's at r²SCAN's lattice, with the valence edge raised as spin–orbit coupling raises r²SCAN's. The code is our DFT code, but for the channel's lattice and spin–orbit shift and the glass's ε∞, which are VASP's. The optical permittivity is from r²SCAN in VASP.", "check_against_measurements": {"summary": "This method failed its check, against internal photoemission from one group on 12 channels and photoemission from seven groups on silicon. Between channels, a change in the insulator's conduction edge over the channel's valence edge was 0.68 eV off (root mean square), where 0.5 was allowed and predicting no change gives 0.70. A change of insulator was 0.69 eV off for electrons, against 0.64, and 0.87 for holes, against 0.92. Without silica, both were about twice as far off as predicting no change. Against internal photoemission, the conduction edges of insulators other than silica lay 0.5 eV too low on silicon, on average, and 0.5 eV too high on germanium. Barriers for holes were 0.7 eV too high on average, and Al₂O₃'s and HfO₂'s on silicon 0.9 to 2.3 eV too high. Nine of the alloy channels weren't compared, SiGe among them. The channel's gap, which the barrier for electrons subtracts, is unchecked, as are the density, the permittivity and the bonds.", "properties": {}}, "caveats": ["The potential feels no long-range field, and it sets where the ions near the interface end up, and so the interface's dipole. Melting eight pairs again in r²SCAN moved their mean barriers by up to 0.7 eV, and the standard errors leave that out.", "A stack has a gap if r²SCAN gives it over 0.3 eV at its one k-point. The others are averaged in, and the mean is unsound if they are the majority.", "By our own rule, a cell is partly crystallised if its cations' strongest Bragg peak is over half a perfect crystal's. Glassy ones have 0.15 to 0.4 of it, and some lie between.", "The hybrid's gaps of these glasses can miss those of real films by about 2 eV either way. Silica's is 9.9 eV against a measured 8.9 (Afanas'ev and Stesmans, 2000)."], "percent_of_stacks_with_a_gap": 100.0, "channel_gap_ev": 1.736, "values": {"electron_barrier_ev": 0.723, "hole_barrier_ev": 2.984, "insulator_gap_ev": 5.442, "density_g_cm3": 5.495, "optical_permittivity": 4.392}, "standard_errors_of_sampling": {"electron_barrier_ev": 0.113, "hole_barrier_ev": 0.114, "insulator_gap_ev": 0.091, "density_g_cm3": 0.124, "optical_permittivity": 0.099}, "standard_deviation_between_stacks_ev": 0.271, "with_the_glass_edges_from": {"r2scan": {"electron_barrier_ev": 0.262, "hole_barrier_ev": 2.176}, "hse06": {"electron_barrier_ev": 0.526, "hole_barrier_ev": 2.878}, "dielectric_dependent_pbe0_at_rest": {"electron_barrier_ev": 0.849, "hole_barrier_ev": 3.104}}, "partly_crystallised_but_counted_with_the_rest": {"stacks": "0 of 10", "cells_of_the_glass": "0 of 6"}, "definitions": "The barrier for holes is the channel's valence edge less the insulator's, and that for electrons is the insulator's conduction edge less the channel's. By our own rule, the glass's valence edge passes over one filled level for every 20 anions, which in oxides usually puts it 0.2 to 0.7 eV under the highest, and with nitrogen can put it further. Its conduction edge passes over up to as many empty levels that are spread over fewer than ten atoms.", "run_times": ["r²SCAN and HSE06 on the channel's crystal in our DFT code (8 atoms): 41 s on 16 vCPUs (AMD EPYC).", "melt, quench and vibrations of the glass with PET-MAD, 6 runs (107 atoms): 2,308 to 2,404 s each on 4 vCPUs (AMD EPYC).", "r²SCAN relaxation of the glass in our DFT code, 6 runs (107 atoms): 113 to 614 s each on 16 vCPUs (AMD EPYC, Intel Xeon).", "levels of the glass in our DFT code, once with HSE06 and twice with dielectric-dependent PBE0, 6 runs (107 atoms): 336 to 632 s each on 16 vCPUs (AMD EPYC, Intel Xeon).", "melt and quench of the insulator on the channel with PET-MAD, 10 runs (225 atoms): 626 to 1,430 s each on 16 vCPUs (AMD EPYC, Intel Xeon).", "r²SCAN relaxation of the stack in our DFT code, 10 runs (225 atoms): 174 to 459 s each on 16 vCPUs (AMD EPYC, Intel Xeon)."]}